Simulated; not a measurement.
{"material": "amorphous Ti₆₂Pb₃₈ oxide", "nominal_atomic_percent": {"O": 61.83, "Pb": 14.5, "Ti": 23.66}, "how_its_cells_were_made": "The learned potential PET-MAD-S 1.6 cooled 6 melts of about 101 atoms (starting temperature 3200 to 3700 K) at 70 to 81 K/ps, with its pressure corrected to DFT's, to 45% of their starting temperature, and then to 300 K in a few ps. VASP, in r²SCAN+rVV10 without spin, then relaxed each glass's atoms and volume at 0 K. Springs kept the hot anions from pairing. So fast a quench leaves more disorder than a real glass has, and the composition may really crystallise or unmix.", "cell": "Number 4 of 6. One cell's values scatter about the glass's.", "atoms_in_the_cell": {"O": 63, "Pb": 15, "Ti": 24}, "structure": {"method": "A learned potential's quench, last relaxed in r²SCAN+rVV10 by our DFT code.", "cubic_cell_side_angstrom": 11.285, "positions_angstrom": {"O": [[10.34, 4.47, 8.45], [4.54, 3.69, 0.48], [5.85, 9.47, 0.26], [5.97, 8.76, 4.79], [2.33, 4.66, 8.47], [1.63, 6.25, 2.25], [8.42, 1.32, 8.92], [2.17, 2.9, 1.85], [0.35, 10.72, 0.8], [3.46, 2.54, 9.23], [3.66, 3.54, 6.02], [2.77, 1.22, 6.72], [4.76, 5.64, 9.82], [3.66, 8.94, 9.89], [2.18, 8.83, 1.29], [3.38, 1.91, 3.96], [7.43, 7.95, 2.14], [8.57, 8.9, 10.84], [3.21, 11.03, 0.37], [3.44, 9.01, 6.52], [4.45, 10.24, 2.69], [9.9, 6.62, 3.15], [7.75, 10.93, 4.46], [7.86, 5.52, 9.28], [9.88, 0.83, 2.97], [5.29, 7.84, 8.13], [6.69, 10.12, 8.98], [9.32, 6.32, 0.27], [5.63, 0.71, 10.75], [4.42, 4.37, 3.43], [1.33, 10.63, 9.43], [0.84, 8.33, 10.27], [6.36, 3.59, 5.26], [2.98, 8.21, 3.94], [9.74, 10.24, 8.76], [0.88, 3.43, 6.12], [9.8, 7.21, 8.76], [0.77, 2.19, 8.5], [6.76, 10.88, 2.11], [4.3, 6.38, 5.68], [8.94, 8.62, 4.78], [5.49, 1.76, 7.17], [7.45, 6.72, 7.12], [6.32, 3.11, 9.6], [8.12, 3.84, 7.19], [4.44, 6.95, 1.54], [9.28, 9.81, 2.11], [5.1, 0.2, 5.02], [7.42, 2.76, 0.88], [11.16, 4.44, 0.53], [2.32, 4.84, 11.18], [10.38, 11.2, 5.62], [0.24, 4.27, 3.21], [5.54, 4.75, 7.49], [9.58, 5.61, 5.95], [7.41, 5.84, 4.18], [5.07, 1.59, 1.8], [10.42, 1.79, 0.26], [6.62, 7.37, 10.17], [9.09, 3.31, 4.47], [0.65, 8.75, 7.36], [8.47, 0.01, 0.13], [0.08, 9.56, 3.72]], "Pb": [[4.3, 0.51, 8.75], [1.28, 1.56, 10.67], [2.16, 10.8, 2.58], [7.67, 1.76, 3.28], [10.98, 8.25, 1.57], [0.65, 2.3, 4.13], [1.27, 10.2, 5.77], [2.99, 7.43, 8.1], [10.14, 2.16, 7.19], [5.95, 5.71, 0.69], [7.63, 8.99, 6.62], [0.46, 5.69, 9.83], [0.25, 5.93, 4.79], [9.42, 4.64, 2.01], [8.92, 3.13, 10.35]], "Ti": [[0.04, 9.32, 8.91], [6.23, 6.24, 8.45], [8.29, 7.33, 3.65], [8.6, 7.15, 10.23], [4.14, 1.66, 5.69], [2.97, 7.49, 2.25], [3.9, 2.88, 2.48], [4.84, 4.64, 5.24], [9.75, 10.41, 4.15], [5.06, 11.0, 1.08], [7.73, 9.5, 1.15], [4.25, 8.12, 5.23], [9.15, 5.65, 7.8], [3.56, 4.28, 9.96], [5.87, 2.42, 0.08], [6.43, 3.2, 7.8], [8.1, 4.47, 5.33], [5.62, 8.86, 9.77], [10.07, 0.27, 1.18], [8.29, 10.96, 9.61], [6.02, 10.42, 3.92], [2.03, 3.05, 7.51], [1.33, 4.55, 1.53], [2.21, 9.63, 10.79]]}}, "density": {"method": "The volume that VASP's r²SCAN+rVV10 gave after the learned potential's quench.", "known_error": "It was 4% from the measured density (root mean square) in 45 oxide glasses and dense films.", "g_per_cm3": 6.08}, "thermal_conductivity": {"method": "Calculated by the harmonic theory of Allen and Feldman, in r²SCAN+rVV10 without spin, by our plane-wave PAW DFT code. That relaxed the cell's atoms again at its volume, to 0.003 eV/Å, and found its force constants by perturbation theory, at 500 eV and Γ. They were interpolated to 4×4×4 wavevectors, with the long-ranged forces of the Born charges. A mode's diffusivity sums its couplings to the others by the heat flux, and we gave that sum's delta function a Gaussian's standard deviation of 0.98 meV, which is four spacings of the lower half of the modes. The modes have Bose–Einstein statistics, and the structure is frozen at every temperature. Anharmonicity, the long free paths of sound waves, any electrons' heat and a film's interfaces are left out.", "known_error": "It usually reads low, and it failed its check on films. For about 55 bulk oxide glasses at room temperature, it gave a median 0.8 of the measured value, and 0.65 to 1.1 for eight in ten. About a quarter of those were measured as diffusivities, which we multiplied by our own heat capacities. For 19 oxide and nitride films the median was 0.8 too, but that range was 0.5 to 1.6, and it predicted the changes between one laboratory's films no better than assuming none. In–Zn and In–Ga–Zn oxides read 0.45 to 0.75, and no oxide of Hf or Zr could be checked. Other temperatures are nearly unchecked, and the cold values can be much lower still, as Si₃N₄'s was at 100 K.", "cautions": ["Some of these results are doubtful; see the notes after them."], "at_300_k_w_per_m_k": 0.689, "along_x_y_and_z_at_300_k_w_per_m_k": [0.672, 0.669, 0.727], "by_temperature_w_per_m_k": {"100 K": 0.342, "150 K": 0.476, "200 K": 0.573, "250 K": 0.641, "300 K": 0.689, "400 K": 0.75, "500 K": 0.784, "600 K": 0.804}, "notes_on_the_results": {"cautions": ["In this cell, some interpolated modes away from Γ are imaginary, and are left out."]}}, "dielectric_response": {"method": "Perturbation theory in r²SCAN+rVV10 by our DFT code, on a shifted 2×2×2 mesh, with the ions' part from the harmonic modes at Γ. One soft mode can dominate that part in a cell.", "known_error": "These weren't themselves checked against measurements. In 356 oxide cells both constants were a median 2% above those of a method in VASP, whose static constant erred by about 25% against measured oxides. That one was 1.6 to 1.8 times too high for five of nine films with much La or Zr, and only 0.4 to 0.6 of the four highest measured constants, those of Nb₂O₅, SrTa₂O₆, LaLuO₃ and a bismuth borate.", "electronic_dielectric_constant": 5.24, "static_dielectric_constant": 38.2, "mean_born_charges_e": {"O": -2.64, "Pb": 3.34, "Ti": 4.85}}, "run_times": ["r²SCAN+rVV10 relaxation, perturbation theory with a field and Allen–Feldman sums in our DFT code (102 atoms): 716 s on 16 vCPUs (AMD EPYC)."]}